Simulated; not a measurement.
{"formula": "PtZn8Ga2", "space_group": "C2/m", "property": "electric field gradients and quadrupole couplings", "method": {"name": "r²SCAN", "program": "dft", "known_error": "These runs use's own PAW data, which differ from the ground state's."}, "notes": ["The gradients are for atoms at rest. Vzz is the tensor's principal value of largest size. A coupling is the size of eQVzz/h, for the isotope's tabulated quadrupole moment Q (Stone, IAEA, INDC(NDS)-0833, 2021). A site's number counts its element's sites in the structure's order.", "Spin–orbit coupling is left out, which can move the gradients at and beside Pt. In our tests it moved some heavy elements' by next to nothing, and Bi's in Bi₂Se₃ by over half.", "We haven't compared a gradient at Pt with measurement, so the known error doesn't cover it."], "caution": "Some of these results are doubtful; see the notes after them.", "structure": {"cell": {"a": 17.2, "b": 4.404, "c": 4.764, "beta": 105.5}, "sites": [["Pt", "2a", 0, 0, 0], ["Zn", "4i", 0.0806, 0, 0.6066], ["Zn", "4i", 0.1532, 0, 0.1786], ["Zn", "4i", 0.2487, 0, 0.8414], ["Zn", "4i", 0.4725, 0, 0.7259], ["Ga", "4i", 0.3219, 0, 0.4286]], "relaxed_in": "r²SCAN", "starting_structure": "a calculated one from the Alexandria database"}, "values": {"sites": {"Pt": {"Vzz_1e21_V_per_m2": 6.04, "asymmetry": 0.7, "Vzz_axis": "at 52° to its shortest bond (to Zn)"}, "Zn1": {"Vzz_1e21_V_per_m2": -4.91, "asymmetry": 0.6, "isotope": "67Zn", "quadrupole_coupling_size_MHz": 14.5, "highest_NQR_line_MHz": 4.1}, "Zn2": {"Vzz_1e21_V_per_m2": -5.63, "asymmetry": 0.47, "isotope": "67Zn", "quadrupole_coupling_size_MHz": 16.6, "highest_NQR_line_MHz": 4.79}, "Zn3": {"Vzz_1e21_V_per_m2": 2.46, "asymmetry": 0.92, "isotope": "67Zn", "quadrupole_coupling_size_MHz": 7.26, "highest_NQR_line_MHz": 1.95}, "Zn4": {"Vzz_1e21_V_per_m2": 7.82, "asymmetry": 0.37, "isotope": "67Zn", "quadrupole_coupling_size_MHz": 23.1, "highest_NQR_line_MHz": 6.74}, "Ga": {"Vzz_1e21_V_per_m2": -1.32, "asymmetry": 0.26, "isotope": "69Ga", "quadrupole_coupling_size_MHz": 5.46, "highest_NQR_line_MHz": 2.76}}}, "ground_state": {"method": "r²SCAN", "program": "dft", "energy_above_hull_meV_per_atom": 77, "magnetic_order": "none"}, "notes_on_the_results": {"notes": ["At Pt, a coarser mesh of k-points changes the gradient by 15%.", "By Löwdin's projections in the DFT code, Pt's d orbitals hold 9.38 electrons, and dxy + dx²−y² − (dxz + dyz)/2 − dz² is +0.01, with z along the axis of Vzz. These counts move charge from anions to cations, so they compare only between sites with like neighbours, and to about 0.03 electron. A positive imbalance makes Vzz more positive, but uneven p orbitals, which aren't counted, often outweigh it.", "The gradient at Pt is what is left of large parts that cancel.", "At Zn1, Zn2, Zn3, Zn4 and Ga, a coarser mesh of k-points may change the gradient by up to a quarter, or by 0.04 × 10²¹ V/m² where it is small.", "Where the asymmetry is near 1, Vzz's sign and axis say little."]}, "run_times": {"this_property": ["r²SCAN single point with electric field gradients (11 atoms, 1,125 k-points): 2.0 min on 4 vCPUs (Intel Xeon).", "r²SCAN single point with electric field gradients on a coarser k-mesh as a check (11 atoms, 512 k-points): 34 s on 4 vCPUs (Intel Xeon).", "r²SCAN single point (11 atoms, 512 k-points): 18 s on 16 vCPUs (Intel Xeon).", "Together these used 15 vCPU-minutes."]}}